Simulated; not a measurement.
{"property": "XPS core-level shifts at a defect", "host": "4H-SiC", "formula": "SiC", "space_group": "P6_3mc", "defect": "Si on a site of C", "symbol": "Si_C(0)", "charge": 0, "series": ["Core-level shifts of the host's atoms around native defects in 4H-SiC"], "method": "Every value is calculated by DFT, and not measured, in the plane-wave PAW program VASP 6.6.1. The cell has 160 sites, on a lattice from r²SCAN in our DFT code, with one mean-value k-point, a cutoff of 410 eV and the PAW files C and Si_GW. The start is the lowest state of this charge in an earlier search of many sites, shapes and spins, in r²SCAN and HSE06. Its relaxation is in the meta-GGA r²SCAN, as a closed shell. That state's bonds, charges and core levels are used to choose at most three atoms, within 5.5 Å of the defect. On that structure, r²SCAN, the screened hybrid HSE06 and the GGA PBEsol give each one's binding energy as the difference of two total energies (ΔSCF), without and with a whole core hole. Its electron leaves the cell, the valence electrons relax, and the atoms and the other core electrons are held. The hole has no spin, and there is no spin–orbit coupling. Such an energy holds a constant of the PAW file, so only its shift is given, from a reference in the same supercell. Our own code aligns each cell with the perfect one by its far atoms' core levels, and takes out the potential of a charged defect's images, as Kumagai and Oba's point charges (Phys. Rev. B 89, 195205) in the crystal's calculated static permittivity. Bader charges are from critic2, with the smooth valence density summed in the whole density's basins, so they can differ from all-electron ones. The warm-ups start from neutral atoms' density, which in a charged cell draws a harmless warning from VASP's mixer (BRMIX).", "definitions": "A positive shift is to a higher binding energy. It's that between two peaks of one sample, with one Fermi level, in the limit of few defects. A defect that moves the Fermi level also moves all the peaks together, which isn't counted. A charged defect's own potential is counted, with no screening by free carriers or by a nearby defect of the other sign. The initial-state part is from the Kohn–Sham core level in the ground state, and the screening part is the rest, which is negative where the electrons screen the hole better than at the reference. The final state is the one that an SCF with a closed shell reached, and there are no satellites, widths or intensities. Few atoms lie beside a dilute defect, so a shift doesn't show that its peak could be seen. A small v is a vacancy.", "lab_check": "This method missed its lab check, whose mark was a mean miss of 25%. On 36 shifts of a host's atom with one or two known bonds changed, r²SCAN's mean miss was 0.63 eV, or 56% of the measured shifts' mean size (59% in HSE06 and 52% in PBEsol). Of the 34 that were measured at 0.3 eV or more, it gave 33 the right sign and 1 almost no shift, but it gave the smaller shift of Si–H in silicon the wrong sign. All are lines of O, C, Si, Ge or As, so no metal's line was checked, and none was measured at a lone defect in a bulk crystal. They are of the same bond at a surface, at an interface or in a film, where its strain, screening and charge differ. Our shift was too large in 13 of the 14 where our defect was charged (mostly O–H), and too small in 15 of the 22 where it was neutral. On 6 shifts between two forms of a guest, mostly in heavily doped or implanted samples, r²SCAN's mean miss was 2.55 eV (89%), with every sign right. Most of that miss is from two shifts in SiO₂ between forms of opposite charge, which it made about 2.5 times too large.", "known_error": "In our tests in r²SCAN, a cell about twice as large moved 35 shifts at 16 charged defects by a mean 0.02 eV (1.5% of their mean size) and at most 0.08, and 12 shifts at 6 neutral ones by a mean 0.04 eV (6%) and at most 0.15, at a deep defect in silicon. A cutoff of 600 eV with harder PAW files for the light elements moved 20 shifts by a mean 0.01 eV (0.7%). Like atoms' core levels in the perfect cells differ by up to 0.04 eV, and mostly by under 0.01, so a shift of under 0.1 eV means little. Searching 61 defects again, with three times the random moves, found a lower state at 7 of their 183 stable charges (4%).", "notes": ["In our tests on a few gas molecules, the frozen core of this PAW file for Si made Si 2p shifts about 10% larger than all-electron ΔSCF's in PySCF with bonds to F or Cl, and about 20% with bonds to O."], "lines": [{"line": "Si 2p", "atom": "Si1", "which": "part of the defect itself, on no site of Si's own or sharing one", "neighbours_in_r²SCAN": "4 Si at 2.15 Å", "against": "the mean line of Si's sites in the perfect crystal", "shift_eV": {"r²SCAN": -3.15, "HSE06": -3.11, "PBEsol": -2.84}, "agreement_between_methods": "The three methods agree on the sign. They span 0.31 eV, or 10% of their mean size.", "parts_in_r²SCAN_eV": {"initial_state": -2.86, "screening": -0.29}, "alignment_and_images_included_in_r²SCAN_eV": 0.06, "reference_sites_in_r²SCAN": [{"share": 0.5, "neighbours": "4 C at 1.88 to 1.89 Å", "Bader_charge_e": 2.74, "shift_from_the_mean_eV": -0.02}, {"share": 0.5, "neighbours": "4 C at 1.89 to 1.90 Å", "Bader_charge_e": 2.73, "shift_from_the_mean_eV": 0.02}]}, {"line": "C 1s", "atom": "C18", "which": "of the C at and around the defect, the one with the largest initial-state shift, which is on or near a site of its own, 5.0 Å from the nearest part of the defect", "neighbours_in_r²SCAN": "4 Si at 1.89 to 1.90 Å", "against": "the line of C on the same kind of site in the perfect crystal", "shift_eV": {"r²SCAN": 0.07, "HSE06": 0.07, "PBEsol": 0.07}, "shift_from_the_mean_line_of_all_its_sites_eV": {"r²SCAN": 0.09, "HSE06": 0.1, "PBEsol": 0.1}, "agreement_between_methods": "The three methods agree that it's within 0.1 eV of zero. They span 0.00 eV.", "parts_in_r²SCAN_eV": {"initial_state": 0.1, "screening": -0.03}, "alignment_and_images_included_in_r²SCAN_eV": 0.06, "reference_sites_in_r²SCAN": [{"share": 0.5, "neighbours": "4 Si at 1.88 to 1.90 Å", "Bader_charge_e": -2.73, "shift_from_the_mean_eV": -0.03}, {"is_this_atom's": true, "share": 0.5, "neighbours": "4 Si at 1.89 Å", "Bader_charge_e": -2.73, "shift_from_the_mean_eV": 0.03}]}, {"line": "Si 2p", "atom": "Si12", "which": "of the Si at and around the defect, the one with the largest positive initial-state shift, which is on or near a site of its own, 3.2 Å from the nearest part of the defect", "neighbours_in_r²SCAN": "4 C at 1.90 Å", "against": "the line of Si on the same kind of site in the perfect crystal", "shift_eV": {"r²SCAN": 0.13, "HSE06": 0.13, "PBEsol": 0.12}, "shift_from_the_mean_line_of_all_its_sites_eV": {"r²SCAN": 0.11, "HSE06": 0.11, "PBEsol": 0.1}, "agreement_between_methods": "The three methods agree on the sign. They span 0.01 eV, or 8% of their mean size.", "parts_in_r²SCAN_eV": {"initial_state": 0.17, "screening": -0.04}, "alignment_and_images_included_in_r²SCAN_eV": 0.06, "reference_sites_in_r²SCAN": [{"is_this_atom's": true, "share": 0.5, "neighbours": "4 C at 1.88 to 1.89 Å", "Bader_charge_e": 2.74, "shift_from_the_mean_eV": -0.02}, {"share": 0.5, "neighbours": "4 C at 1.89 to 1.90 Å", "Bader_charge_e": 2.73, "shift_from_the_mean_eV": 0.02}]}], "structure_in_r²SCAN": {"shape": "One Si lies on a 4-fold site of C, with 4 Si at 2.15 Å. The site of C that holds Si is of kind 2 of 2, which has 4 Si at 1.89 Å in the perfect crystal.", "largest_force_eV_per_Å": 0.03, "triplet_above_the_closed_shell_at_this_structure_and_k_point_eV": 2.76, "nearest_and_most_shifted_atoms": {"columns": "atom, x, y and z (Å from the defect's middle), and initial-state shift (eV; C 1s and Si 2p) from its own site in the perfect crystal, or for one of the defect's own atoms from its reference", "rows": ["Si1 0.000 0.000 0.000 -2.86", "Si2 0.003 2.015 0.740 -0.58", "Si3 1.748 -1.003 0.740 -0.58", "Si4 0.001 0.000 -2.147 -0.51", "Si5 -1.749 -1.009 0.737 -0.56", "C6 1.582 0.912 -2.559 +0.02", "C7 0.002 -1.823 -2.561 +0.00", "C8 -1.578 0.910 -2.563 +0.01", "C9 -1.574 2.724 0.021 -0.02", "C10 1.575 -2.724 0.022 -0.02", "C11 -1.577 -2.732 0.019 +0.01", "Si12 0.001 0.001 3.156 +0.17", "C13 -3.156 0.000 0.018 +0.01", "C14 1.581 2.733 0.025 +0.01", "C15 3.159 0.004 0.026 +0.01", "C16 -1.579 -0.911 2.609 +0.03", "Si17 -1.558 4.470 0.652 -0.09", "C18 0.002 0.001 -5.026 +0.10"]}, "primitive_cell_Å": ["3.0779 0.0000 0.0000", "-1.5390 2.6655 0.0000", "0.0000 0.0000 10.0772"], "supercell_matrix": [[0, 4, 0], [2, -1, -1], [-5, -2, 0]], "nearest_image_Å": 12.3}, "run_times": ["r²SCAN relaxation in VASP, with core levels and a triplet's single point (160 atoms): 511 s on 16 vCPUs (AMD EPYC).", "r²SCAN relaxation of the perfect cell in VASP, with core levels and Bader charges (160 atoms): 369 s on 16 vCPUs (AMD EPYC).", "r²SCAN single point in VASP, and its Bader charges in critic2, 2 runs (160 atoms): 167 to 228 s each on 16 vCPUs (AMD EPYC).", "r²SCAN single points without a core hole and with each, in VASP, from a semilocal warm-up, 3 runs (160 atoms): 379 to 752 s each on 16 vCPUs (AMD EPYC, Intel Xeon).", "HSE06 single point without a core hole, in VASP, from a semilocal warm-up, 2 runs (160 atoms): 411 to 651 s each on 16 vCPUs (AMD EPYC).", "HSE06 single point with a core hole, in VASP, from a semilocal warm-up, 7 runs (160 atoms): 397 to 925 s each on 16 vCPUs (AMD EPYC).", "PBEsol single points without a core hole and with each, in VASP, from a semilocal warm-up, 3 runs (160 atoms): 191 to 729 s each on 16 vCPUs (AMD EPYC).", "PBEsol single point without a core hole, in VASP, from a semilocal warm-up (160 atoms): 72 s on 16 vCPUs (AMD EPYC)."]}